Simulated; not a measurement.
{"material": "amorphous Ga₀.₉Zr₀.₁O₁.₅₅ on 4H-SiC", "family": "amorphous insulators on GaN and silicon carbide", "design": {"channel": "4H-SiC", "host": "Ga", "guest": "Zr", "share": 0.1, "nitrogen": 0}, "what": "one cell of amorphous Ga₀.₉Zr₀.₁O₁.₅₅", "formula": "Ga42Zr5O73", "method": "Quenched from the melt with the learned potential PET-MAD, which also gave the vibrations, and relaxed with its cell in r²SCAN (our DFT code). The gap with vibrations is from one snapshot, so its difference from the gap at rest is noisy. A gap is at Γ. It passes over one filled level for every 20 anions, and up to as many empty ones that are spread over fewer than ten atoms. The optical permittivity is from r²SCAN in VASP.", "check_against_measurements": {"summary": "Barriers for holes were compared with 18 photoemission values from three groups, mostly of simple oxides on GaN. A change of insulator within one group's values was 0.63 eV off, against 1.03 eV for predicting no change, but among the metal oxides alone it was hardly better than predicting no change. Barriers for electrons failed the same check (1.6 eV off, no better than no change), and oxynitrides, the interface's own dipole and the other properties are unchecked.", "properties": {"barrier for holes": {"bar": "missed, with an error in a change of 0.63 eV, where 0.5 was allowed and predicting no change gives 1.03", "least_change_taken_as_resolved": "0.65 eV"}}, "failed": {"barrier for electrons": "an error in a change of 1.63 eV, against a bar of 0.50 and 1.60 for predicting no change"}}, "known_limit": "Against 12 measured cases on GaN and SiC, ten of this method's conduction edges were within about 0.8 eV, as often high as low. MgO's was about 3 eV too low, and that of an oxide of Al and Ti 1.5 eV too high. So a change in the barrier for electrons between insulators was no better than predicting none.", "caveats": ["By our own rule, a cell is partly crystallised if its cations' strongest Bragg peak is over half a perfect crystal's. Glassy ones have 0.15 to 0.4 of it, and some lie between.", "The hybrid's gaps of these glasses can miss those of real films by about 2 eV either way. Silica's is 9.9 eV against a measured 8.9 (Afanas'ev and Stesmans, 2000), and MgO's barriers on GaN are 2.3 eV for holes and 0.1 for electrons, against a measured 1.2 and 2.8 (Supardan and colleagues, 2019)."], "quench_ps": 15.0, "partly_crystallised": false, "density_g_cm3": 4.866, "optical_permittivity_zz": 3.406, "gap_ev": {"r2scan": 3.037, "hse06": 4.175, "dielectric_dependent_pbe0": 5.349, "dielectric_dependent_pbe0_with_vibrations": 5.053}, "cations": {"Ga": {"anions_around": 4.405, "median_bond_angstrom": 1.879}, "Zr": {"anions_around": 6.2, "median_bond_angstrom": 2.129}}, "largest_force_left_ev_angstrom": 0.019, "structure_from_learned_potential": {"lattice_angstrom": [[11.626, 0.0, 0.0], [0.0, 11.626, 0.0], [0.0, 0.0, 11.626]], "sites_fractional": [["O", 0.8485, 0.4975, 0.9559], ["Ga", 0.9877, 0.5744, 0.3161], ["Ga", 0.9111, 0.2699, 0.4493], ["Ga", 0.7739, 0.5163, 0.8181], ["Zr", 0.2497, 0.7462, 0.7579], ["O", 0.3197, 0.5222, 0.0455], ["O", 0.4072, 0.2859, 0.6097], ["O", 0.8892, 0.3669, 0.5736], ["O", 0.8934, 0.5393, 0.1915], ["Ga", 0.9582, 0.5535, 0.0503], ["O", 0.1308, 0.5216, 0.3617], ["Ga", 0.0908, 0.2947, 0.0718], ["O", 0.281, 0.4959, 0.5613], ["O", 0.8271, 0.0668, 0.1488], ["Ga", 0.7628, 0.7491, 0.6825], ["Ga", 0.6133, 0.9492, 0.6606], ["O", 0.8737, 0.8557, 0.7339], ["Ga", 0.1849, 0.5757, 0.9768], ["O", 0.1748, 0.338, 0.7339], ["Ga", 0.6572, 0.8556, 0.9223], ["O", 0.2199, 0.2747, 0.9766], ["O", 0.434, 0.6686, 0.761], ["O", 0.802, 0.1657, 0.4138], ["O", 0.5888, 0.2155, 0.7784], ["O", 0.2956, 0.0865, 0.2302], ["O", 0.0883, 0.4623, 0.0474], ["Ga", 0.1527, 0.0365, 0.1963], ["O", 0.5231, 0.598, 0.5048], ["Ga", 0.4751, 0.699, 0.6086], ["O", 0.5014, 0.3909, 0.3909], ["O", 0.4527, 0.8841, 0.4164], ["O", 0.0793, 0.7719, 0.479], ["Ga", 0.5233, 0.344, 0.1778], ["O", 0.7049, 0.269, 0.9611], ["O", 0.4119, 0.8716, 0.1496], ["O", 0.0671, 0.1195, 0.0918], ["O", 0.6787, 0.9724, 0.8071], ["O", 0.6086, 0.9891, 0.2531], ["Ga", 0.172, 0.4854, 0.6866], ["Ga", 0.3912, 0.8054, 0.2974], ["O", 0.6565, 0.2961, 0.5668], ["O", 0.3225, 0.8961, 0.788], ["Ga", 0.9377, 0.0522, 0.0338], ["Ga", 0.3476, 0.3622, 0.0079], ["Ga", 0.8219, 0.0143, 0.4667], ["O", 0.0865, 0.99, 0.3389], ["Ga", 0.5451, 0.6316, 0.8624], ["Ga", 0.8533, 0.3288, 0.9474], ["Ga", 0.5519, 0.0028, 0.403], ["O", 0.5008, 0.318, 0.0211], ["O", 0.8152, 0.3649, 0.7891], ["O", 0.8443, 0.3021, 0.1204], ["O", 0.5041, 0.9042, 0.9487], ["Ga", 0.7823, 0.2818, 0.6619], ["O", 0.3139, 0.7299, 0.5875], ["O", 0.2417, 0.7535, 0.3352], ["Ga", 0.755, 0.9388, 0.2091], ["Ga", 0.9872, 0.8288, 0.6011], ["O", 0.6115, 0.0894, 0.0331], ["O", 0.2922, 0.1603, 0.7964], ["O", 0.4872, 0.0445, 0.6502], ["O", 0.3663, 0.3422, 0.1796], ["Ga", 0.3757, 0.3859, 0.4865], ["Ga", 0.0927, 0.8259, 0.0152], ["O", 0.0664, 0.0957, 0.7778], ["Ga", 0.54, 0.1952, 0.6095], ["Ga", 0.8345, 0.7425, 0.3862], ["O", 0.0012, 0.2748, 0.9367], ["O", 0.8288, 0.9063, 0.3432], ["O", 0.9859, 0.9228, 0.9549], ["O", 0.1032, 0.8029, 0.7076], ["Zr", 0.2006, 0.6489, 0.4765], ["O", 0.9618, 0.9908, 0.5516], ["Ga", 0.2893, 0.2361, 0.2604], ["O", 0.6913, 0.867, 0.0783], ["Ga", 0.6727, 0.1201, 0.8844], ["Ga", 0.9122, 0.5258, 0.5746], ["O", 0.8396, 0.0962, 0.9124], ["Zr", 0.5905, 0.5632, 0.3522], ["Zr", 0.9142, 0.0236, 0.77], ["O", 0.1344, 0.8808, 0.1565], ["O", 0.6262, 0.2407, 0.2337], ["Ga", 0.1166, 0.3546, 0.363], ["O", 0.4058, 0.392, 0.848], ["Ga", 0.5449, 0.9605, 0.1046], ["Ga", 0.5654, 0.3424, 0.8796], ["O", 0.5655, 0.496, 0.1752], ["Ga", 0.3329, 0.3042, 0.7459], ["O", 0.8846, 0.5852, 0.4344], ["Ga", 0.8285, 0.4014, 0.2402], ["O", 0.716, 0.4172, 0.348], ["O", 0.2436, 0.7628, 0.9578], ["O", 0.8161, 0.5943, 0.6885], ["O", 0.0664, 0.5626, 0.6001], ["Ga", 0.0959, 0.8299, 0.3155], ["O", 0.6074, 0.792, 0.6437], ["O", 0.2187, 0.0311, 0.5582], ["Ga", 0.1313, 0.2222, 0.8444], ["O", 0.0523, 0.673, 0.0084], ["O", 0.2662, 0.307, 0.403], ["O", 0.6192, 0.4926, 0.8471], ["O", 0.139, 0.2876, 0.2212], ["Ga", 0.3894, 0.8103, 0.001], ["O", 0.0597, 0.2188, 0.4584], ["O", 0.4864, 0.6782, 0.0036], ["Ga", 0.0919, 0.0651, 0.4797], ["O", 0.533, 0.1555, 0.4442], ["O", 0.8435, 0.7796, 0.5415], ["Ga", 0.719, 0.1876, 0.1141], ["O", 0.9724, 0.7327, 0.2828], ["O", 0.4466, 0.6558, 0.2684], ["O", 0.6745, 0.9833, 0.5178], ["Ga", 0.4445, 0.5851, 0.1261], ["O", 0.6989, 0.6876, 0.3311], ["Zr", 0.3149, 0.0303, 0.6912], ["Ga", 0.6332, 0.2802, 0.3995], ["O", 0.686, 0.718, 0.8474], ["O", 0.9544, 0.3768, 0.3397], ["O", 0.198, 0.578, 0.8158], ["O", 0.8172, 0.1304, 0.6774]]}, "structure_after_r2scan": {"lattice_angstrom": [[11.396, 0.04, 0.021], [0.04, 11.642, 0.12], [0.021, 0.12, 11.712]], "sites_fractional": [["O", 0.8543, 0.5016, 0.9544], ["Ga", 0.9763, 0.5735, 0.3231], ["Ga", 0.9025, 0.2757, 0.4608], ["Ga", 0.7754, 0.5213, 0.8195], ["Zr", 0.2595, 0.7496, 0.7555], ["O", 0.3217, 0.517, 0.0389], ["O", 0.4074, 0.293, 0.6046], ["O", 0.8673, 0.3701, 0.5784], ["O", 0.8873, 0.5414, 0.1947], ["Ga", 0.9573, 0.5544, 0.0574], ["O", 0.1259, 0.5222, 0.3623], ["Ga", 0.0843, 0.2843, 0.0757], ["O", 0.2779, 0.4957, 0.5592], ["O", 0.8328, 0.0634, 0.1478], ["Ga", 0.7608, 0.758, 0.6846], ["Ga", 0.5868, 0.9519, 0.6662], ["O", 0.8855, 0.8536, 0.7365], ["Ga", 0.1812, 0.56, 0.9726], ["O", 0.1792, 0.3381, 0.7387], ["Ga", 0.6577, 0.86, 0.9241], ["O", 0.2221, 0.27, 0.984], ["O", 0.4333, 0.6577, 0.7537], ["O", 0.7983, 0.1697, 0.412], ["O", 0.6131, 0.2254, 0.7803], ["O", 0.3029, 0.0858, 0.2324], ["O", 0.0811, 0.4513, 0.0431], ["Ga", 0.1599, 0.0322, 0.1979], ["O", 0.5223, 0.5953, 0.4998], ["Ga", 0.4747, 0.6979, 0.6012], ["O", 0.5027, 0.3907, 0.384], ["O", 0.4555, 0.8711, 0.4143], ["O", 0.0768, 0.7723, 0.4868], ["Ga", 0.5291, 0.3461, 0.1793], ["O", 0.7192, 0.2669, 0.9673], ["O", 0.4089, 0.8707, 0.1512], ["O", 0.0726, 0.1127, 0.0913], ["O", 0.6722, 0.9732, 0.8039], ["O", 0.6061, 0.9901, 0.251], ["Ga", 0.1738, 0.485, 0.6891], ["Ga", 0.3901, 0.7986, 0.2959], ["O", 0.6465, 0.275, 0.5604], ["O", 0.3532, 0.8855, 0.769], ["Ga", 0.943, 0.0445, 0.0324], ["Ga", 0.3525, 0.3554, 0.0083], ["Ga", 0.8132, 0.0175, 0.4705], ["O", 0.0876, 0.9895, 0.3387], ["Ga", 0.544, 0.6357, 0.8607], ["Ga", 0.8628, 0.3348, 0.9442], ["Ga", 0.5451, 0.9974, 0.399], ["O", 0.5107, 0.3203, 0.0237], ["O", 0.8164, 0.3708, 0.7892], ["O", 0.8685, 0.3027, 0.12], ["O", 0.5032, 0.9107, 0.9534], ["Ga", 0.7581, 0.277, 0.6763], ["O", 0.3097, 0.7242, 0.5845], ["O", 0.2389, 0.7497, 0.3378], ["Ga", 0.7548, 0.9375, 0.2095], ["Ga", 0.9905, 0.8389, 0.6019], ["O", 0.6142, 0.0916, 0.0336], ["O", 0.297, 0.1546, 0.8002], ["O", 0.4623, 0.0493, 0.6508], ["O", 0.3692, 0.3391, 0.1783], ["Ga", 0.3762, 0.3911, 0.4818], ["Ga", 0.1011, 0.8218, 0.0194], ["O", 0.0887, 0.0859, 0.7754], ["Ga", 0.5176, 0.1795, 0.5799], ["Ga", 0.828, 0.7487, 0.3935], ["O", 0.0037, 0.2601, 0.932], ["O", 0.8221, 0.912, 0.3485], ["O", 0.9955, 0.9189, 0.9542], ["O", 0.1293, 0.8578, 0.7012], ["Zr", 0.1956, 0.6438, 0.4768], ["O", 0.9608, 0.9969, 0.5497], ["Ga", 0.2918, 0.2348, 0.264], ["O", 0.694, 0.8674, 0.0791], ["Ga", 0.6779, 0.118, 0.8861], ["Ga", 0.9042, 0.5246, 0.5806], ["O", 0.8421, 0.0803, 0.9101], ["Zr", 0.5931, 0.5625, 0.3477], ["Zr", 0.9238, 0.0218, 0.7688], ["O", 0.1367, 0.8775, 0.1603], ["O", 0.6407, 0.2451, 0.23], ["Ga", 0.1134, 0.3542, 0.3623], ["O", 0.4095, 0.3817, 0.8475], ["Ga", 0.5432, 0.9641, 0.105], ["Ga", 0.5728, 0.3437, 0.8818], ["O", 0.5717, 0.4978, 0.1711], ["Ga", 0.3407, 0.2947, 0.7436], ["O", 0.8756, 0.5914, 0.4434], ["Ga", 0.8307, 0.396, 0.2378], ["O", 0.7179, 0.417, 0.3466], ["O", 0.2455, 0.7786, 0.948], ["O", 0.8119, 0.6019, 0.6901], ["O", 0.0616, 0.5628, 0.6062], ["Ga", 0.0931, 0.8291, 0.3187], ["O", 0.6007, 0.7954, 0.6434], ["O", 0.2263, 0.0472, 0.5469], ["Ga", 0.1417, 0.2198, 0.8495], ["O", 0.0621, 0.6678, 0.0188], ["O", 0.2666, 0.3102, 0.401], ["O", 0.6199, 0.4967, 0.8538], ["O", 0.1359, 0.2822, 0.2245], ["Ga", 0.3893, 0.8143, 0.004], ["O", 0.0546, 0.2235, 0.4626], ["O", 0.4841, 0.6806, 0.0005], ["Ga", 0.0912, 0.0701, 0.4733], ["O", 0.5178, 0.1528, 0.421], ["O", 0.8381, 0.7935, 0.5444], ["Ga", 0.7286, 0.187, 0.1115], ["O", 0.9668, 0.7344, 0.2903], ["O", 0.4426, 0.6497, 0.2631], ["O", 0.6612, 0.9938, 0.5243], ["Ga", 0.4449, 0.5825, 0.1215], ["O", 0.6953, 0.6944, 0.3284], ["Zr", 0.258, 0.0168, 0.7048], ["Ga", 0.6383, 0.2746, 0.3954], ["O", 0.6851, 0.7245, 0.8473], ["O", 0.9499, 0.383, 0.3479], ["O", 0.1925, 0.5825, 0.8147], ["O", 0.8319, 0.1362, 0.6822]]}, "run_times": ["r²SCAN and HSE06 on the channel's crystal in our DFT code (8 atoms): 8 s on 16 vCPUs (Intel Xeon).", "melt, quench and vibrations of the glass with PET-MAD, 6 runs (120 atoms): 2,066 to 2,532 s each on 4 vCPUs (AMD EPYC).", "r²SCAN relaxation of the glass in our DFT code, 6 runs (120 atoms): 149 to 357 s each on 16 vCPUs (AMD EPYC, Intel Xeon).", "levels of the glass in our DFT code, once with HSE06 and twice with dielectric-dependent PBE0, 6 runs (120 atoms): 392 to 522 s each on 16 vCPUs (AMD EPYC).", "melt and quench of the insulator on the channel with PET-MAD, 10 runs (292 atoms): 1,098 to 2,072 s each on 16 vCPUs (AMD EPYC).", "r²SCAN relaxation of the stack in our DFT code, 10 runs (388 atoms): 188 to 617 s each on 16 vCPUs (AMD EPYC, Intel Xeon)."]}